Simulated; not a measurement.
{"formula": "MgSnBi2", "space_group": "I-42d", "property": "optical response and colour of a metal", "method": {"name": "r²SCAN+rVV10", "program": "dft", "known_error": "In our tests on 21 metals, its reflectance near 633 nm missed the measured one by 4 percentage points in the median, but by 19 to 28 in copper, TiN and AuAl₂, and in an earlier test by 38 in VN."}, "notes": ["The spectrum is that of independent particles, without local fields or spin–orbit coupling. The free electrons' damping isn't calculated, but taken as 0.1 eV. The transitions between bands are smeared by 0.1 eV, and their lifetimes, which would smooth peaks and dips, are left out.", "A reflectance is a flat surface's at normal incidence, and the colour is that of its mirror reflection in daylight. They and ε are means over polarisations. The film is free-standing and has that mean ε, and the sunlight is AM1.5G. The sphere is far smaller than the wavelength, and a value for a range is a mean over photon energy. The dip is the lowest clear local minimum from 390 to 750 nm, and its place is only rough."], "caution": "Some of these results are doubtful; see the notes after them.", "values": {"unscreened_plasma_energy_of_free_electrons_eV": null, "polarisation_of_plasmon_and_onset": "none, as they are those of the mean ε", "lowest_plasmon_eV": null, "interband_onset_eV": null, "reflectance_percent": {"450 nm": 42, "550 nm": 38, "633 nm": 35, "650 nm": 35}, "permittivity_at_633_nm": {"ε1": 8.7, "ε2": 8.9}, "dip_in_reflectance": {"wavelength_nm": 630, "reflectance_percent": 35}, "interband_ε2": {"0.5 eV": 3.8, "0.75 eV": 4.3, "1 eV": 7.0, "1.25 eV": 19, "1.5 eV": 17, "2 eV": 8.9, "3 eV": 15, "5 eV": 7.0}, "colour_CIELAB": {"L*": 68, "a*": -1, "b*": -5, "C*": 5}, "sunlight_absorbed_by_an_opaque_piece_percent": 58, "daylight_through_a_10_nm_film_percent": 37, "width_of_hyperbolic_range_eV": 0.0, "absorption_of_a_small_sphere_in_water_um2_per_um3": {"400 to 700 nm": 10, "700 to 1350 nm": 4.4}, "mean_interband_ε2_from_800_to_2500_nm": 11}, "structure": {"cell": {"a": 6.699, "c": 13.232}, "sites": [["Mg", "4a", 0, 0, 0], ["Sn", "4b", 0, 0, 0.5], ["Bi", "8d", 0.2453, 0.25, 0.125]], "relaxed_in": "r²SCAN+rVV10", "starting_structure": "a calculated one from the Alexandria database"}, "ground_state": {"method": "r²SCAN+rVV10", "program": "dft", "energy_above_hull_meV_per_atom": 99, "magnetic_order": "none"}, "notes_on_the_results": {"notes": ["In this method it is a semimetal, whose few free carriers depend on how the Fermi level is smeared. Their plasma energy comes out about 0.2 eV (0.2 across c and 0.3 along c), which is too rough to count as a value, and the plasmon gets none either.", "Up to 8 eV, the mean ε₂ of the transitions between bands has local peaks of 20 at 1.4 eV and 16 at 3.4 eV. It is already over 1 at 0.3 eV, the lowest energy that is looked at, so no onset is given.", "Between 0.5 and 5 eV, a small sphere of it in water absorbs with its most prominent peak at 1.79 eV, where its cross-section for each volume is 9.1 μm² per μm³ and ε is 6.8 + 11i for the polarisation that absorbs most. By 5 eV that cross-section has risen further, to 77. The sphere's plasmon needs ε₁ near −3.5 and a small ε₂.", "From 3.11 eV to 3.62 eV, ε₁ is negative for one polarisation and positive for another, and that is the widest of several such stretches. But to count as hyperbolic it has to be larger in size than ε₂ in both, and no such range is 0.05 eV wide. Within that stretch it comes nearest at 3.44 eV, where ε is 4.2 + 17i across c and −1.2 + 11i along c.", "The remaining notes are on the crystal's structure and ground state.", "The ground state's bands, in r²SCAN+rVV10, touch or overlap only slightly, and that functional can close a real gap.", "Spin–orbit coupling takes the ground state's density of states at the Fermi level from 0.00 to 0.03 per eV per atom."]}, "run_times": {"this_property": ["r²SCAN+rVV10 single point with independent-particle optics (8 atoms, 200 k-points, 79 empty bands): 53 min on 4 vCPUs (AMD EPYC)."]}}